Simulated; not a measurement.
{"formula": "ScGa3N4", "space_group": "Cm", "property": "a calculation that gave no result", "of": {"calculation": "a search for hops in a learned potential", "settings": {"ion": "Sc", "by": "interstitial"}}, "method": {"name": "a search for hops in a learned potential, for the crystal as relaxed in r²SCAN", "program": "UPET 0.3.1, and the DFT code"}, "notes": ["The remaining notes are on the crystal's structure and ground state.", "The gap in r²SCAN is typically 20 to 30% too narrow, by our tests."], "caution": "Some of these results are doubtful; see the notes after them.", "structure": {"cell": {"a": 11.922, "b": 3.263, "c": 5.664, "beta": 118.33}, "sites": [["Sc", "2a", 0, 0, 0], ["Ga", "2a", 0.2433, 0, 0.9038], ["Ga", "2a", 0.4974, 0, 0.4916], ["Ga", "2a", 0.7493, 0, 0.4161], ["N", "2a", 0.057, 0, 0.7067], ["N", "2a", 0.3067, 0, 0.3015], ["N", "2a", 0.5645, 0, 0.242], ["N", "2a", 0.8014, 0, 0.8011]], "relaxed_in": "r²SCAN", "starting_structure": "an ordered model of a disordered alloy, made by putting other elements into a structure from the Materials Project or the Crystallography Open Database and relaxing it with the learned potential PET-OMat"}, "ground_state": {"method": "r²SCAN", "program": "dft", "energy_above_hull_meV_per_atom": 135, "magnetic_order": "none"}, "notes_on_the_results": {"notes": ["No barrier is given for interstitial Sc, since the search in the learned potential failed to reach the saddle of a hop that may decide the barrier, and a second search, in PET-OMat, gave no sound path either. So DFT had no sound path to calculate. The search ran in the learned potential PET-MAD, in a supercell of 64 atoms that repeats every 8.6 Å, with the crystal's lattice held. The interstitial and its saddles were then relaxed again in a cell of 320 atoms (16.8 Å), whose energies are given. The potential has no notion of charge. The interstitial can rest in several forms. The lowest turned up only along one of the paths, and is at (0.16, 0.00, 0.56), with 5 N at 1.94 to 2.26 Å and 5 Ga at 2.54 to 2.64 Å (1 atom of Ga has moved 1.0 Å). Form A, which is as low, is at (0.16, 0.00, 0.51), with 5 N at 2.00 to 2.29 Å and 5 Ga at 2.41 to 2.67 Å. Form B, which is 0.36 eV higher, is at (0.40, 0.50, 0.22), with 5 N at 2.03 to 2.34 Å, 1 more N at 2.48 Å and 5 Ga at 2.50 to 2.74 Å. Form C, which is 0.71 eV higher, is at (0.28, 0.00, 0.99), with 4 N at 1.99 to 2.28 Å and 1 Ga at 2.51 Å (1 atom of Ga has moved 2.1 Å). Form D, which is 0.77 eV higher, is at (0.40, 0.00, 0.67), with 3 N at 1.96 to 2.23 Å, 2 more N at 2.29 Å and 4 Ga at 2.59 to 2.87 Å (1 atom of Ga has moved 1.0 Å). Energies are counted from the interstitial's lowest form. The interstitial's lowest hops are one from form B to form D, in which 2 atoms move together, by 2.35 and 2.04 Å, with its saddle at 1.61 eV; one from form C to form C, of 3.26 Å along b, at 1.61 eV; one from form C to form D, in which 2 atoms move together, by 3.08 and 2.35 Å, at 2.11 eV; one from form B to form C, in which 2 atoms move together, by 3.35 and 2.04 Å, at 2.17 eV; one from form A to form A, of 3.26 Å along b, at 2.26 eV. Of 29 candidate hops, 13 were followed to a saddle. As the potential relaxes them, without DFT, the hops that it followed to a saddle cross the crystal along b at 1.61 eV, which fails a check and may be far off. That figure doesn't count as a value. Halfway along, and roughly relaxed by the potential in the smaller cell, one hop whose saddle wasn't reached lies at 0.37 eV. The search broke down there, so that is no result. Its band had its highest image at 22.08 eV when given up, which is no result either. The search was then repeated with PET-OMat as the potential. As the potential relaxes them, without DFT, the hops that it followed to a saddle cross the crystal along b at 1.23 eV, which fails a check and may be far off. That figure doesn't count as a value. Halfway along, and roughly relaxed by the potential in the smaller cell, one hop whose saddle wasn't reached lies at 0.31 eV (though its saddle is probably over 0.80). The search broke down there, so that is no result. Its band had its highest image at 23.07 eV when given up, which is no result either. Every barrier, place, length and energy here, but the perfect crystal's, comes from structures that the learned potential relaxed and DFT didn't. Fixed settings of the search for hops, unless a run says otherwise: BFGS relaxes the defect's forms to 0.015 eV/Å or for 150 steps, whichever comes first. A band starts with 5 to 9 images between its ends, and has springs of 1 eV/Å² and the improved tangent. FIRE moves it to 0.3 eV/Å or for 25 steps, and then, with its top image climbing and looser limits for the others, to 0.04 eV/Å or for 80 steps. A band that passes a resting place is split there. A top image that hasn't settled is then moved on its own, by BFGS. A hop is given up if its ends relax to other places, if over 0.12 eV/Å is left on its top image, or if an atom jumps over 2.2 Å between images. In a larger cell BFGS relaxes each form and saddle to 0.01 eV/Å or for 110 steps, with a saddle kept from moving along its band. Any band still running 120 minutes into the search is stopped, and so is any relaxation at 180 minutes. Within one search, any second potential only recalculates the energies, with no atom moved, and its figures aren't given here.", "In hindsight, the atoms don't move in step in the hop whose moves are 3.08 and 2.35 Å, though they're said to move together. At the top of its path, at least one of them has under a third of the fastest one's pace, for the length of its move."]}, "run_times": {"this_calculation": ["The learned potential PET-MAD, relaxations and nudged elastic bands for an interstitial's hops (65 atoms, at least 13 paths, minima and saddles relaxed again with 321 atoms): 64 min on 16 vCPUs (Intel Xeon).", "The learned potential PET-OMat, relaxations and nudged elastic bands for an interstitial's hops (65 atoms, at least 14 paths, minima and saddles relaxed again with 321 atoms): 96 min on 16 vCPUs (Intel Xeon).", "Together these used 43 vCPU-hours."]}}